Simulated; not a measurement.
{"formula": "Mn3O4", "space_group": "I4_1/amd", "property": "the electronic and static permittivities, Born charges and optical vibrations at Γ", "method": {"name": "the dielectric response, starting from the crystal as relaxed in r²SCAN+U (U = 1.7 eV on Mn)", "program": "our DFT code", "run_in": "r²SCAN+U, with HSE06's ε∞", "as_run": ["Our DFT code calculated the vibrations at Γ and the Born charges in r²SCAN+U, from the forces and the Berry phases with atoms moved, for the relaxed crystal, in its magnetic order and averaged over that order's domains. Perturbation theory here doesn't take that functional with spin, so the electronic permittivity is HSE06's, on the same structure. In our tests HSE06's electronic permittivity was 5% below the measured one in MnO, and 7 to 25% below PBEsol+U's in four oxides."], "by_quantity": ["birefringence: HSE06, on the structure from r²SCAN+U, of the electrons alone, at long wavelengths; in size", "electronic permittivity: HSE06, on the structure from r²SCAN+U", "refractive index: HSE06, on the structure from r²SCAN+U, of the electrons alone, at long wavelengths"], "in_general": "Perturbation theory gives the electronic permittivity and, except in most magnets, the Born charges. Where it can't take the ground state's functional, another stands in. Harmonic vibrations give the ions' part. Against measurements, r²SCAN's electronic permittivity was typically 5% off (HSE06's 2%), at worst 31% high or 66% low, and the top frequency 3%. Across 120 crystals, r²SCAN's static permittivity was typically 4% off below 20, and 21% above. Our DFT code gives the electrons' response and force constants. A repeat uses VASP. Our own scripts take slopes where runs give only forces or Berry phases, impose symmetry and sum rules, find the modes, and apply Gonze and Lee's formulas."}, "notes": ["Our DFT code calculated the vibrations at Γ and the Born charges in r²SCAN+U, from the forces and the Berry phases with atoms moved, for the relaxed crystal, in its magnetic order and averaged over that order's domains. Perturbation theory here doesn't take that functional with spin, so the electronic permittivity is HSE06's, on the same structure. In our tests HSE06's electronic permittivity was 5% below the measured one in MnO, and 7 to 25% below PBEsol+U's in four oxides."], "structure": {"origin_choice": 2, "cell": {"a": 5.78, "c": 9.48}, "sites": [["Mn", "4a", 0, 0.75, 0.125], ["Mn", "8d", 0, 0, 0.5], ["O", "16h", 0, 0.0277, 0.258]], "relaxed_in": "r²SCAN+U (U = 1.7 eV on Mn)", "starting_structure": "a measured one from the Crystallography Open Database"}, "values": {"electronic_permittivity": "4.7 (in HSE06, on the structure from r²SCAN+U)", "static_permittivity": 10.9, "refractive_index": "2.169 (in HSE06, on the structure from r²SCAN+U)", "birefringence": "0.29 (in HSE06, on the structure from r²SCAN+U)", "lowest_optical_vibration_at_Γ_in_cm⁻¹": "124 (in r²SCAN+U)", "highest_vibration_at_Γ_without_the_longitudinal_shift_in_cm⁻¹": "642 (in r²SCAN+U)", "highest_vibration_at_Γ_with_the_longitudinal_shift_in_cm⁻¹": 705}, "notes_on_the_results": {"notes": ["Electronic permittivity ε∞, with the ions held: 5.11 in the plane of a and b and 3.89 along c, with a mean of 4.70. Well below the gap and above the vibrations, the mean gives a refractive index of 2.169, and the birefringence is 0.290, with the lower index for a field along c.", "Born charges in e, as means over directions: Mn1 +2.32, Mn2 +2.98 (principal values +2.09, +2.24 and +4.63), O −2.07 (principal values −2.52, −2.05 and −1.65).", "Static permittivity, with the ions free and the cell held: 10.8 in the plane of a and b and 11.1 along c, with a mean of 10.9. Of the 6.19 that the ions add to the mean, 2.28 comes from the vibration at 485 cm⁻¹ (kinetic energy 67% O and 33% Mn), 2.04 from that at 286 cm⁻¹ (72% O and 28% Mn) and 0.53 from that at 240 cm⁻¹ (53% Mn and 47% O). The lowest vibration that adds 0.1 or more is at 124 cm⁻¹ (81% Mn and 19% O), and adds 0.12. The polar vibrations' mean frequency, weighted by what each adds and taken over inverse squares, is 302 cm⁻¹.", "Optical vibrations at Γ, without the longitudinal shift, run from 124 to 642 cm⁻¹, and number 39. The lowest one's kinetic energy is 81% Mn and 19% O, and the highest one's 100% O. With the field that a long polar wave brings, the highest frequency in any direction is 705 cm⁻¹, and that vibration's kinetic energy is 70% O and 30% Mn.", "For comparison, the crystal was relaxed again and calculated wholly in PBEsol, with a U of 3.9 eV on Mn. Its volume there is 0.2% larger. That gives a mean electronic permittivity of 5.70 and a static one of 11.7, with the lowest vibration at 121 cm⁻¹."]}, "run_times": {"this_calculation": ["Our DFT code, r²SCAN+U finite-difference Γ-point phonons with their ground state (14 atoms, 144 k-points, spin-polarised): 39 min on 16 vCPUs (Intel Xeon).", "Our DFT code, r²SCAN+U single point with Berry-phase polarisation, 22 runs (14 atoms, 7×7×7 k-mesh, spin-polarised): 84 s to 4.1 min each on 16 vCPUs, summing to 58 min.", "Our DFT code, HSE06 single point (14 atoms, 4×4×4 k-mesh, spin-polarised): 1.9 min on 16 vCPUs (AMD EPYC).", "Our DFT code, HSE06 DFPT permittivity and Born charges with their ground state (14 atoms, 4×4×4 k-mesh, 4×4×4 k-mesh for the field's response in a reduced basis, 2×2×2 k-mesh for the exact exchange in that response, spin-polarised): 30 min on 32 vCPUs (AMD EPYC).", "Our DFT code, PBEsol+U single point, 4 runs (14 atoms, spin-polarised): from 23 s (32 k-points, light settings) to 72 s (4×4×4 k-mesh) on 4 vCPUs (Intel Xeon), summing to 2.8 min.", "Our DFT code, PBEsol+U single point (14 atoms, 245 k-points, spin-polarised): 56 s on 16 vCPUs (Intel Xeon).", "Our DFT code, PBEsol+U search for the lowest filling of the orbitals, 2 runs (14 atoms, 16 k-points, spin-polarised, light settings): 7 to 14 s each on 4 vCPUs (Intel Xeon).", "Our DFT code, PBEsol+U relaxation (14 atoms, 4×4×4 k-mesh, spin-polarised, 5 steps): 97 s on 16 vCPUs (Intel Xeon).", "Our DFT code, PBEsol+U single point with band energies, 3 runs (14 atoms, 245 k-points, spin-polarised): from 38 s (bands at 73 k-points) to 80 s (bands at 137 k-points) on 16 vCPUs (Intel Xeon), summing to 2.9 min.", "Our DFT code, PBEsol+U DFPT Γ-point phonons, permittivity and Born charges with their ground state (14 atoms, 144 k-points, 288-point k-mesh for the field's response in a reduced basis, spin-polarised): 16 min on 16 vCPUs (AMD EPYC).", "Together these used 48 vCPU-hours."]}}